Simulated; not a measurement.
{"formula": "Zr2S3", "space_group": "P-31c", "property": "electric field gradients and quadrupole couplings", "method": {"name": "r²SCAN", "program": "dft", "known_error": "In our tests on 74 crystals, 83 quadrupole couplings of various elements lay typically 10% from the measured ones, and within 25% four times in five, though small ones can be far off."}, "notes": ["The gradients are for atoms at rest. Vzz is the tensor's principal value of largest size. A coupling is the size of eQVzz/h, for the isotope's tabulated quadrupole moment Q (Stone, IAEA, INDC(NDS)-0833, 2021). A site's number counts its element's sites in the structure's order."], "caution": "Some of these results are doubtful; see the notes after them.", "structure": {"cell": {"a": 6.267, "c": 12.401}, "sites": [["Zr", "2b", 0, 0, 0], ["Zr", "2c", "1/3", "2/3", 0.25], ["Zr", "4f", "1/3", "2/3", 0.5031], ["S", "12i", 0.0026, 0.3316, 0.1257]], "relaxed_in": "r²SCAN", "starting_structure": "a calculated one from the Open Quantum Materials Database"}, "values": {"sites": {"Zr1": {"Vzz_1e21_V_per_m2": -3.71, "asymmetry": 0.0, "isotope": "91Zr", "quadrupole_coupling_size_MHz": 15.8, "highest_NQR_line_MHz": 4.73}, "Zr2": {"Vzz_1e21_V_per_m2": -10.8, "asymmetry": 0.0, "isotope": "91Zr", "quadrupole_coupling_size_MHz": 45.8, "highest_NQR_line_MHz": 13.7}, "Zr3": {"Vzz_1e21_V_per_m2": -5.98, "asymmetry": 0.0, "isotope": "91Zr", "quadrupole_coupling_size_MHz": 25.5, "highest_NQR_line_MHz": 7.64}, "S": {"Vzz_1e21_V_per_m2": -1.61, "asymmetry": 0.36, "Vzz_axis": "at right angles to c", "isotope": "33S", "quadrupole_coupling_size_MHz": 2.7, "highest_NQR_line_MHz": 1.38}}}, "ground_state": {"method": "r²SCAN", "program": "dft", "energy_above_hull_meV_per_atom": 46, "magnetic_order": "none"}, "notes_on_the_results": {"notes": ["By Löwdin's projections, S's p orbital along the axis of Vzz holds 1.58 electrons, and the two across it 1.55 each on average. These counts move charge from anions to cations, so they compare only between sites with like neighbours, and to about 0.03 electron. In our tests an imbalance of under 0.2 electron followed the gradient poorly.", "At Zr1, Zr2 and Zr3, a coarser mesh of k-points may change the gradient by up to a quarter, or by 0.04 × 10²¹ V/m² where it is small.", "The remaining notes are on the crystal's structure and ground state.", "The crystal lies 46 meV per atom above another structure of this formula, one built by analogy with a form of Zr₂Se₃, in space group C2/m."]}, "run_times": {"this_property": ["r²SCAN single point with electric field gradients, 2 runs (20 atoms): 10 s (256 k-points) and 12 s (500 k-points) on 16 vCPUs (AMD EPYC).", "r²SCAN single point (20 atoms, 256 k-points): 14 s on 16 vCPUs (AMD EPYC).", "Together these used 9.6 vCPU-minutes."]}}